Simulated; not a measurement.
{"formula": "CaLa2Rh4As3", "space_group": "P-4m2", "property": "plasma frequency and Fermi velocity", "method": {"name": "r²SCAN", "program": "The DFT code and BoltzTraP2 26.3.1", "known_error": "In our tests on 28 metals, its plasma frequencies missed the measured ones by 13% in the median and were mostly too high, most of all in the magnets Fe and FeSn, at 1.7 and 2.6 times the measured."}, "notes": ["BoltzTraP2 interpolated the bands from 105 irreducible k-points. The sums over the Fermi surface are at 300 K, without spin–orbit coupling. The plasma frequency is Drude's, unscreened. All electrons are taken to have one mean free path λ, which isn't calculated. Correlations that make electrons heavier are left out."], "structure": {"cell": {"a": 4.119, "c": 11.555}, "sites": [["Ca", "1a", 0, 0, 0], ["La", "2g", 0, 0.5, 0.2643], ["Rh", "1c", 0.5, 0.5, 0.5], ["Rh", "1d", 0, 0, 0.5], ["Rh", "2g", 0, 0.5, 0.8297], ["As", "1b", 0.5, 0.5, 0], ["As", "2g", 0, 0.5, 0.6221]], "relaxed_in": "r²SCAN", "starting_structure": "a calculated one from the Alexandria database"}, "values": {"plasma_frequency_eV": 1.79, "rms_fermi_velocity_1e5_m_per_s": 3.0, "resistivity_times_mean_free_path_1e-16_ohm_m2": 48.9, "lowest_plasma_frequency_eV": 1.72, "highest_plasma_frequency_eV": 1.93, "resistivity_times_mean_free_path_along_best_axis_1e-16_ohm_m2": 47.5, "resistivity_times_mean_free_path_along_worst_axis_1e-16_ohm_m2": 49.6}, "ground_state": {"method": "r²SCAN", "program": "dft", "energy_above_hull_meV_per_atom": 71, "magnetic_order": "none"}, "notes_on_the_results": {"notes": ["The plasma frequency is 1.72 eV in the ab plane and 1.93 along c, with a root mean square of 1.79. On their own k-mesh, these sums have 0.27 states per eV and atom at the Fermi level.", "The resistivity times λ is 49.6 × 10⁻¹⁶ Ω m² in the ab plane and 47.5 along c, with a harmonic mean of 48.9."]}, "run_times": {"this_property": ["r²SCAN single point with band energies (10 atoms, 256 k-points, bands at 50 k-points): 18 s on 4 vCPUs (AMD EPYC).", "r²SCAN single point with band energies, 2 runs (10 atoms, 256 k-points): 18 s (bands at 105 k-points) and 31 s (bands at 320 k-points) on 16 vCPUs (AMD EPYC).", "BoltzTraP2, band interpolation and Boltzmann transport, 2 runs (10 atoms, 6 bands): 2 s (50 irreducible k-points) and 3 s (105 irreducible k-points) on 4 vCPUs (Intel Xeon).", "Together these used 15 vCPU-minutes."]}}